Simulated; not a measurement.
{"formula": "TiF4", "space_group": "Pnma", "property": "point defect", "of": {"defect": "Ta on Ti's site", "site": ["Ti", "4c", 0.0732, 0.25, 0.1434]}, "method": {"name": "HSE06 supercell at one k-point, with the atoms held where r²SCAN+rVV10 left them after a search in PBEsol, and corrected for its size", "program": "VASP 6.6.1, with our DFT code for the band gap and the permittivities, and pydefect 0.10.1 for the correction"}, "notes": ["Only the nearest neighbours are listed, so longer bonds may be left out.", "Spin–orbit coupling is left out, though it is strong in the 5d shell of Ta, so any level or spin that involves that shell is less sure.", "The remaining notes are on the crystal's structure and ground state.", "A real form can lie above another if it is made at high pressure or temperature. DFT can also misrank two forms, as r²SCAN puts rutile above anatase, and hcp Co above bcc.", "The gap of a halide in r²SCAN+rVV10 is typically 25 to 35% too narrow, by our tests."], "caution": "Some of these results are doubtful; see the notes after them.", "structure": {"cell": {"a": 22.131, "b": 3.859, "c": 9.401}, "sites": [["Ti", "4c", 0.0732, 0.25, 0.1434], ["Ti", "4c", 0.0983, 0.25, 0.5522], ["Ti", "4c", 0.2366, 0.25, 0.297], ["F", "4c", 0.0242, 0.25, 0.6169], ["F", "4c", 0.0694, 0.25, 0.3549], ["F", "4c", 0.0895, 0.25, 0.9633], ["F", "4c", 0.1386, 0.25, 0.7114], ["F", "4c", 0.1606, 0.25, 0.1847], ["F", "4c", 0.1769, 0.25, 0.4511], ["F", "4c", 0.2715, 0.25, 0.7992], ["F", "4c", 0.2753, 0.25, 0.1348], ["F", "4c", 0.296, 0.25, 0.4189], ["F", "4c", 0.3997, 0.25, 0.0345], ["F", "4c", 0.4218, 0.25, 0.6605], ["F", "4c", 0.4943, 0.25, 0.365]], "relaxed_in": "r²SCAN+rVV10", "starting_structure": "a calculated one from the Materials Project"}, "values": {"host_band_gap_eV": 6.46, "stable_charges": [1, 0], "further_charges_may_be_stable": true, "transition_levels": [{"charges": "+1/0", "above_valence_band_eV": 5.73, "below_conduction_band_eV": 0.73}]}, "ground_state": {"method": "r²SCAN+rVV10", "program": "our DFT code", "energy_above_hull_meV_per_atom": 9, "magnetic_order": "none"}, "notes_on_the_results": {"notes": ["Charges from +1 to −1 were calculated, in a supercell of 180 atoms whose images lie 9.4 Å apart. There, at one mean-value k-point, away from Γ, VASP relaxed twelve defect structures with PBEsol, and then, with r²SCAN+rVV10, the best at each charge that the defect held. A relaxation stops, often at its first step in the second functional, once it is predicted to gain under 4 meV more in the first or 8 meV in the second, and that gain is counted. One that runs out of steps may have up to 50 meV left. The size correction (after Kumagai and Oba) uses a static permittivity of 5 to 22 by axis. Of three sites it is on the one that is lowest at a charge of +1, by 0.02 and 0.07 eV in PBEsol. Its other charges were started only there, and on another site its levels may differ.", "VASP then ran HSE06 on two of the defect's structures and on the perfect cell, with the atoms held. Those are the states that were stable in r²SCAN or might become so, with any other spin that lay lowest in PBEsol but that neither of the two could hold, and the hybrid hasn't tested any other charge. The valence-band top is the perfect cell's highest level, moved by r²SCAN's step from its k-point to the true top, and the gap of 6.5 eV is HSE06's by our DFT code.", "As the Fermi level rises through the gap, the defect's charge goes from +1 to 0. (+1/0) lies 5.73 eV above the valence-band top and 0.73 eV below the conduction-band bottom. No negative state was found to be stable in the gap (but no starting structure put a second electron into the first one's distortion).", "Counting from the valence-band top, the study from r²SCAN+rVV10's energies, in the same gap, has (+1/0) at 4.81 eV. That study's energy at a charge of 0 isn't plain r²SCAN's, whose self-interaction tends to spread a carrier. The trapped electron's energy is taken from its orbital, as calculated in the same structure without that carrier.", "At a charge of +1, it has 6 F at 1.82 to 1.98 Å, where Ti had 6 F at 1.73 to 1.99 Å. At a charge of 0, with one unpaired electron and 90% of the atoms' spin on one Ti, it has 6 F at 1.83 to 1.96 Å, where Ti had 6 F at 1.73 to 1.99 Å.", "At a charge of 0, HSE06 leaves a force of 0.9 eV/Å, net of any in the perfect cell, on an atom, so that state might gain up to some tenths of an eV by relaxing. With self-interaction taken out, the study in r²SCAN traps an electron 1.65 eV from the conduction-band bottom, at a charge of 0. Methods can differ by half an eV or more on such a carrier, even on one structure.", "Where Ta has a partly filled d or f shell, its levels are less sure, since its structures and spins come from semilocal functionals, and a hybrid too can misplace such a shell. At a charge of −1 the extra electrons spread widely from each of the search's usual starting structures that settled in PBEsol, whose conduction band lies too low. So four distorted starting structures were relaxed again at a k-point where that band lies 0.08 eV higher. None gave a settled structure with those electrons localised in the gap. A DX centre isn't ruled out.", "HSE06 often makes so wide a gap too narrow, by a few tenths of an eV or, in the widest, by over 2 eV, so levels may lie further from one edge or both than is given, and one just inside the true gap may be missed.", "The remaining notes are on the crystal's structure and ground state.", "The crystal lies 9 meV per atom above another structure of this formula, one from our own calculations in space group P-42_1m."], "on_the_method": {"known_error": "Twenty donors' levels were 0.13 eV from measured ones on average, but the eight deeper than 0.1 eV were 0.3 off and the worst 1.2."}}, "run_times": {"this_property": ["Our DFT code, r²SCAN single point (60 atoms, 12 k-points): 35 s on 4 vCPUs (AMD EPYC).", "Our DFT code, r²SCAN single point (60 atoms, 48 k-points): 28 s on 16 vCPUs (AMD EPYC).", "Our DFT code, r²SCAN single point with band energies, 3 runs (60 atoms, 12 k-points): from 11 s (bands at 6 k-points) to 40 s (bands at 49 k-points) on 16 vCPUs (AMD EPYC), summing to 65 s.", "Our DFT code, HSE06 single point with band energies (60 atoms, 10 k-points, bands at 1 k-point): 3.5 min on 32 vCPUs (AMD EPYC).", "Our DFT code, r²SCAN single point with band energies (60 atoms, 24 k-points, bands at 4 k-points): 15 s on 16 vCPUs (AMD EPYC).", "Our DFT code, r²SCAN DFPT Γ-point phonons, permittivity and Born charges with their ground state (60 atoms, 12 k-points, further k-points of its own for the field's response): 4.1 min on 16 vCPUs (AMD EPYC).", "pydefect, finite-size charge corrections, 21 runs: 3 to 6 s each on 4 vCPUs, summing to 97 s.", "Its runs, timed or not, include those on the perfect crystal, and the semilocal search for the defect's structures."]}}